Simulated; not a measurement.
{"formula": "Y2InCl7", "space_group": "Pnma", "property": "orbital make-up of the electronic states", "method": {"name": "r²SCAN+rVV10, with Löwdin's projections of the states", "program": "our DFT code", "known_error": "In our tests on 61 crystals, our DFT code and VASP agreed within 0.05 eV on a centre and 1 point on a share nine times in ten, but another choice of orbitals often changes a share by 10 to 60% of itself, and typically moves a centre by 0.1 eV, or by 0.3 for an early metal's d and 0.7 for a metal's p."}, "notes": ["Our DFT code projects the states on free atoms' orbitals, made orthogonal by Löwdin's method, and our own script averages over energy, so counts and shares are approximate.", "A shell's centre is the mean energy of the middle 80% of its filled states, over all its element's atoms, and its marks are the means around their 10% and 90% points. Its count includes its share of the bonds, so a formally empty shell has one too.", "Energies are from the valence-band top, and states are counted down to −17 eV. A shell may have gaps between its marks, so its centre is a mean and needn't be a level. Weight in a distant band can pull a mark far out, and the centre too.", "The shares of the highest filled and the lowest empty state are means over any states that are degenerate with them. Those within 0.3 eV can differ, since a flatter band nearby can outweigh that state.", "The rest of the states lies in shells that aren't named, such as most elements' outer s, or in no orbital, as between the atoms. Most metals' empty p shells aren't projected on, so their neighbours' counts and shares take in part of that weight.", "The d shell of Y is wide enough to take in part of the neighbours' states, so its weight in the filled states can be too high.", "These states are calculated without spin–orbit coupling, which would split In 5p.", "The remaining notes are on the crystal's structure and ground state.", "The gap of a halide in r²SCAN+rVV10 is typically 25 to 35% too narrow, by our tests."], "values": {"filled_shells": {"Y 4d": {"electrons_per_atom": 1.6, "centre_eV": null, "lower_mark_eV": null, "upper_mark_eV": -1.5}, "In 5s": {"electrons_per_atom": 2.0, "centre_eV": -1.34, "lower_mark_eV": -3.8, "upper_mark_eV": 0.0}, "In 5p": {"electrons_per_atom": 0.6, "centre_eV": null, "lower_mark_eV": null, "upper_mark_eV": -1.4}, "Cl 3p": {"electrons_per_atom": 5.4, "centre_eV": -2.1, "lower_mark_eV": -3.4, "upper_mark_eV": -1.0}}, "shares_within_0.3_eV_of_the_valence_band_top_percent": {"In 5s": 56, "Cl 3p": 41, "Y 4d": 2, "In 5p": 1, "the rest": 1}, "shares_within_0.3_eV_of_the_conduction_band_bottom_percent": {"Y 4d": 68, "In 5p": 18, "Cl 3p": 6, "the rest": 9}, "shares_of_the_highest_filled_state_percent": {"In 5s": 56, "Cl 3p": 42, "Y 4d": 1, "the rest": 1}, "shares_of_the_lowest_empty_state_percent": {"Y 4d": 71, "In 5p": 15, "Cl 3p": 4, "the rest": 9}}, "structure": {"cell": {"a": 12.439, "b": 6.867, "c": 12.61}, "sites": [["Y", "4c", 0.2336, 0.25, 0.0337], ["Y", "4c", 0.2488, 0.25, 0.3354], ["In", "4c", 0.039, 0.25, 0.6987], ["Cl", "4c", 0.4005, 0.25, 0.1812], ["Cl", "8d", 0.1113, 0.0098, 0.9139], ["Cl", "8d", 0.1268, 0.0084, 0.4539], ["Cl", "8d", 0.1696, 0.0026, 0.1871]], "relaxed_in": "r²SCAN+rVV10", "starting_structure": "a measured one from the Crystallography Open Database"}, "ground_state": {"method": "r²SCAN+rVV10", "program": "our DFT code", "energy_above_hull_meV_per_atom": 0, "magnetic_order": "none"}, "notes_on_the_results": {"notes": ["Part of Y 4d lies far down, among the s bands, which pull its lower mark down to −14.2 eV, and can pull its centre too, which comes out at −4.17 eV, so neither is given as a value.", "Part of In 5p lies far down, among the s bands, which pull its lower mark down to −14.4 eV, and can pull its centre too, which comes out at −4.79 eV, so neither is given as a value."]}, "run_times": {"this_property": ["Our DFT code, r²SCAN+rVV10 single point with density of states (40 atoms, 36 k-points, 200-point k-mesh for the density of states): 1.9 min on 16 vCPUs (AMD EPYC)."]}}